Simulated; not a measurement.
{"formula": "Ga2Al4O8(O2)", "space_group": "Pnnm", "property": "effective masses", "method": {"name": "r²SCAN without spin–orbit coupling or phonons, as the bare bands' conductivity masses, averaged over each edge's carriers at 300 K", "program": "The DFT code and BoltzTraP2 26.3.1", "known_error": "We have no test on bands as narrow as its holes', whose masses depend strongly on the functional, and whose real carriers often hop as small polarons, while in our tests the electrons' masses of 12 semiconductors were 8% off HSE06's."}, "notes": ["A carrier's mass is the harmonic mean over directions.", "The distance to the next band is the least at one k-point, among the states within 0.1 eV of the edge.", "Coordinates of k are in the reciprocal axes of the conventional cell.", "The remaining notes are on the crystal's structure and ground state.", "The gap in r²SCAN is typically 20 to 30% too narrow, by our tests."], "values": {"electron_mass_mₑ": 1.4, "electron_masses_by_direction_mₑ": {"along b": 1.1, "along c": 1.5, "along a": 2.1}, "electron_density_of_states_mass_mₑ": 2.1, "effective_density_of_conduction_states_at_300_K_per_cm3": 7.5e+19, "conduction_bottom_at": "near k = (0, 0.33, 0)", "distance_to_the_next_conduction_band_eV": 0.0, "hole_mass_mₑ": 6.2, "hole_masses_by_direction_mₑ": {"along a": 4.2, "along b": 6.4, "along c": 11}, "hole_density_of_states_mass_mₑ": 5.9, "effective_density_of_valence_states_at_300_K_per_cm3": 3.6e+20, "valence_top_at": "Γ", "distance_to_the_next_valence_band_eV": 0.0}, "structure": {"cell": {"a": 7.838, "b": 8.345, "c": 5.875}, "sites": [["Ga", "4g", 0.1984, 0.2794, 0], ["Al", "4e", 0, 0, 0.2493], ["Al", "4g", 0.2073, 0.7004, 0], ["O", "4g", 0.006, 0.5869, 0], ["O", "4g", 0.1019, 0.8844, 0], ["O", "4g", 0.3821, 0.4057, 0], ["O", "8h", 0.1757, 0.1609, 0.2556]], "relaxed_in": "r²SCAN", "starting_structure": "a calculated one from the Alexandria database"}, "ground_state": {"method": "r²SCAN", "program": "dft", "energy_above_hull_meV_per_atom": 111, "magnetic_order": "none"}, "run_times": {"this_property": ["r²SCAN single point with band energies, 6 runs (32 atoms, 24 k-points): from 9 s (bands at 36 k-points) to 28 s (bands at 320 k-points) on 16 vCPUs (AMD EPYC), summing to 1.8 min.", "BoltzTraP2, band interpolation and Boltzmann transport (32 atoms, 11 bands, 466 irreducible k-points): 10 s on 4 vCPUs (AMD EPYC).", "Together these used 30 vCPU-minutes."]}}